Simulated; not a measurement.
{"formula": "Ac6NpO12", "space_group": "R-3", "property": "magnetic ordering temperature, exchange couplings and magnons", "method": {"name": "r²SCAN+U (U = 1 eV on Np) fit to collinear orders' energies, with a classical Monte Carlo", "program": "The DFT code and UppASD 6.0.2", "known_error": "Our tests had too few crystals with such spins to give its error."}, "notes": ["These values belong to the calculated collinear order, which may well not be the real one, and another order would have others.", "The couplings are from the energies of collinear orders, with the relaxed crystal held. 6 runs were made, in cells of up to 38 atoms. The k-meshes have 18 to 27 points.", "The Curie–Weiss temperature is much rougher than an ordering temperature, and can have the wrong sign where couplings compete.", "With the same couplings, quantum spins S would have mean-field and Curie–Weiss temperatures (S + 1)/S times as large as these classical ones.", "With a U the couplings and magnons may still be too strong. Classical spins order too low, which can hide that in the temperature.", "The remaining notes are on the crystal's structure and ground state.", "The ground state's moments on neptunium are the spins alone, without the orbital moments that spin–orbit coupling brings. The real moments on neptunium, and their order, may be quite different, or they may vanish.", "With spin–orbit coupling a gap in r²SCAN+U is usually too narrow, so it needn't be nearer the real one than the gap without.", "r²SCAN+U can choose the wrong magnetic order, or give one to a crystal that really has none."], "caution": "Some of these results are doubtful; see the notes after them.", "structure": {"cell": {"a": 10.789, "c": 10.318}, "sites": [["Ac", "18f", 0.046, 0.2536, 0.6488], ["Np", "3a", 0, 0, 0], ["O", "18f", 0.0379, 0.2273, 0.4046], ["O", "18f", 0.0408, 0.183, 0.8953]], "relaxed_in": "r²SCAN+U (U = 1 eV on Np)", "starting_structure": "a calculated one from the Alexandria database"}, "values": {"curie_temperature_K": null}, "ground_state": {"method": "r²SCAN+U", "program": "dft", "energy_above_hull_meV_per_atom": 0, "magnetic_order": "ferromagnetic", "kind_of_order_is_decided_in_this_method": false}, "notes_on_the_results": {"notes": ["Because of the f moments of Np, none of the figures below is given as a value.", "They are fitted to E = −Σ J e·e over pairs of unit vectors, so a positive J favours parallel spins. There are 2 couplings, out to 9.3 Å, which take in those of longer bonds. Of the couplings, 1 is too small to tell from none, and taken as none. The fit misses the energies by 0.00 meV per spin, where those energies span 0.20 meV per spin. The spins are Np 1.0 μB, by the orders' net moments. Spin–orbit coupling is left out, and the functional describes the f moments of Np badly, so what follows may be far from the truth. One of the orders lies 0.20 meV per spin below the calculated order.", "The chief couplings in meV, each with the first atom's number of such neighbours: Np–Np −0.03 (6 at 7.12 Å).", "All of one atom's couplings add up to: Np −0.20 meV.", "Cooled in UppASD, the model ends in another collinear order, 0.20 meV per spin below this order. In that state the Np–Np pairs at 7.12 Å that are parallel in this order have a mean cosine of −1.00.", "In a classical Monte Carlo (UppASD) the cooled state orders at 0.56 K, against 0.78 K in mean field. That state isn't the collinear order that was calculated. The Curie–Weiss temperature is −0.78 K for these classical spins.", "The remaining notes are on the crystal's structure and ground state.", "The magnetic order is undecided, since the lowest states are too close to rank with confidence. The spins lie 7.1 Å or more apart and hardly couple, so they would be paramagnetic at all but the lowest temperatures."]}, "run_times": {"this_property": ["r²SCAN+U single point, 6 runs (38 atoms, spin-polarised): from 37 s to 1.9 min (both of those: 18 k-points) on 16 vCPUs, summing to 6.6 min.", "UppASD, classical Heisenberg Monte Carlo temperature scan with the model's ground state (1 spin and 3 couplings per cell, supercells of some thousands of spins): 22 s on 16 vCPUs (Intel Xeon).", "Together these used 1.9 vCPU-hours."]}}